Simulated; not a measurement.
{"material": "amorphous Hf₈₃Pb₁₂Si₅ oxide", "family": "optical oxide films and glasses", "design": {"base": "Hf", "second": "Si", "second_percent": 5, "third": "Pb", "third_percent": 12, "fourth": null, "fourth_percent": 0}, "nominal_atomic_percent": {"Hf": 28.82, "O": 65.28, "Pb": 4.17, "Si": 1.74}, "method": "One cell of this glass, which learned potentials quenched from the melt and DFT then relaxed. One cell's values scatter about the glass's. Springs kept the hot anions from pairing. So fast a quench leaves more disorder than a real glass has, and the composition may really crystallise or unmix. VASP then calculated the cells in r²SCAN+rVV10 at one k-point, without spin. A cell counts as relaxed if no force is over 0.15 eV/Å. A learned potential proposes how the ions follow a strain or a field, and directions in which it slides are pinned. That can leave one cell's modulus a fifth too high. The moduli are Voigt's averages, an upper bound. Neighbours are counted within 1.32 times the cation's usual distance to its three nearest anions, and their means are over the cations. The mean bond length averages each kind of bond's median. The formation energy is from the elements' crystals and molecules, whose runs had their own cutoff and k-meshes, with no correction. The electrons' responses are plain r²SCAN's. The spectrum is of independent electrons on a finer mesh, with the empty bands raised by HSE06's shift. Tauc's line is fitted where α is 30,000 to 200,000 per cm, and no gap is given where it ends well below the cells' lowest transitions. The index is at 633 nm, from ε∞ in a finite field, with that spectrum's dispersion.", "check_against_measurements": {"summary": "Against measurements on dense films and bulk glasses of oxides and oxynitrides, this method's mean error, and its root-mean-square error in a change, were: density 1% low and 5% (45 cases); Young's modulus 18% low and 21% (29 cases); index 1% high and 3% (34 cases); dielectric constant κ 3% low and 37% (76 cases); Tauc gap 13% low and 23% (31 cases, and 1 with no value). Over amorphous materials of all sorts, they were 1% high and 2% for 50 bond lengths, and 1% high and 13% for 53 coordination numbers. No formation energy or thermal conductivity was compared.", "properties": {"density": {"bar": "met", "least_change_taken_as_resolved": "12%"}, "Young's modulus": {"bar": "missed, with an error in a change of 21% (23% among films), against a bar of 11% and 64% for predicting no change", "least_change_taken_as_resolved": "26%"}, "refractive index": {"bar": "missed, with an error in a change of 4.1% among films, against a bar of 3.5% and 19% for predicting no change", "least_change_taken_as_resolved": "7%"}, "dielectric constant κ": {"bar": "missed, with an error in a change of 37% (45% among films), against a bar of 15% and 90% for predicting no change", "least_change_taken_as_resolved": "57%"}, "Tauc gap": {"bar": "missed, with an error in a change of 23%, against a bar of 9% and 39% for predicting no change", "least_change_taken_as_resolved": "26%"}, "mean bond length": {"bar": "missed, with an error in a change of 2.7% among films, against a bar of 2% and 22% for predicting no change", "least_change_taken_as_resolved": "4%"}, "mean coordination number": {"bar": "missed, with an error in a change of 13% (15% among films), against a bar of 10% and 69% for predicting no change", "least_change_taken_as_resolved": "17%"}}}, "atoms_in_the_cell": {"Hf": 29, "O": 66, "Pb": 4, "Si": 2}, "density_g_per_cm3": 8.723, "youngs_modulus_gpa": 126.616, "mean_coordination": 6.0, "mean_bond_length_angstrom": 2.114, "formation_energy_ev_per_atom": -3.479, "bulk_modulus_gpa": 102.18, "shear_modulus_gpa": 48.944, "failures": [], "structure_from_the_learned_potential": {"cubic_cell_side_angstrom": 11.11, "positions_angstrom": {"Hf": [[9.732, 10.129, 2.565], [10.181, 8.584, 10.82], [5.167, 5.063, 1.157], [10.344, 10.634, 8.315], [8.425, 4.307, 4.585], [2.497, 3.212, 10.96], [4.757, 1.192, 10.668], [6.462, 6.835, 5.404], [1.813, 8.489, 2.41], [7.168, 3.014, 10.72], [2.636, 7.229, 5.312], [0.072, 9.458, 5.507], [7.33, 8.223, 8.629], [8.244, 6.168, 1.887], [7.915, 9.727, 5.312], [4.441, 8.585, 10.557], [10.537, 1.308, 0.181], [4.74, 9.902, 3.64], [9.563, 6.348, 6.928], [0.019, 1.848, 3.504], [4.3, 6.628, 8.013], [0.278, 5.605, 3.483], [2.305, 6.323, 0.076], [6.517, 4.279, 7.465], [7.368, 1.298, 2.611], [1.063, 7.36, 8.346], [5.358, 1.658, 5.076], [7.113, 0.739, 7.667], [3.02, 3.807, 3.563]], "O": [[9.575, 4.886, 2.726], [2.052, 8.796, 6.462], [2.902, 7.609, 9.32], [7.235, 4.59, 1.003], [8.026, 7.765, 6.298], [8.776, 6.781, 8.755], [0.353, 9.158, 9.262], [4.176, 10.491, 10.292], [4.414, 6.391, 10.916], [3.868, 2.995, 5.157], [5.209, 8.316, 8.689], [2.433, 6.244, 7.167], [8.965, 1.199, 7.959], [5.056, 3.414, 11.077], [9.931, 2.678, 4.862], [9.325, 6.811, 0.347], [6.492, 1.391, 0.855], [8.63, 4.363, 6.699], [4.531, 7.092, 6.01], [4.248, 11.058, 5.341], [8.909, 9.388, 9.332], [6.28, 6.877, 1.672], [10.207, 5.593, 5.108], [2.247, 1.731, 3.457], [0.635, 2.946, 0.2], [2.893, 10.398, 2.545], [3.31, 1.565, 1.084], [5.479, 0.73, 3.254], [7.531, 4.081, 9.133], [0.058, 10.929, 3.985], [2.193, 5.419, 4.462], [11.083, 5.608, 8.012], [2.839, 8.239, 0.731], [0.866, 3.722, 3.175], [6.594, 8.474, 10.724], [6.329, 1.424, 9.42], [0.017, 0.894, 9.486], [6.189, 8.764, 4.545], [0.715, 10.97, 6.878], [4.598, 4.626, 8.081], [1.278, 6.522, 1.914], [7.916, 10.652, 3.358], [0.512, 6.917, 10.323], [9.558, 8.935, 4.256], [6.52, 4.8, 5.487], [4.76, 4.563, 3.009], [6.022, 2.359, 6.929], [6.999, 9.865, 7.47], [2.239, 4.795, 9.767], [7.188, 2.785, 3.893], [3.319, 2.06, 9.496], [0.917, 7.815, 4.211], [2.959, 4.622, 1.25], [6.397, 6.393, 7.591], [9.708, 10.498, 0.481], [7.052, 0.485, 5.619], [7.725, 6.19, 3.888], [8.206, 8.515, 1.818], [8.982, 2.459, 11.04], [0.844, 0.692, 1.636], [0.004, 8.865, 1.642], [5.466, 9.38, 1.705], [3.484, 8.254, 3.743], [9.543, 1.296, 2.356], [9.515, 10.196, 6.454], [10.828, 7.91, 6.862]], "Pb": [[10.015, 5.078, 10.077], [2.685, 3.669, 7.68], [2.925, 10.67, 7.339], [10.325, 2.806, 7.135]], "Si": [[6.693, 8.429, 1.263], [2.378, 0.768, 2.15]]}}, "structure_relaxed_by_dft": {"cubic_cell_side_angstrom": 11.065, "positions_angstrom": {"Hf": [[9.769, 10.088, 2.621], [10.131, 8.583, 10.809], [5.121, 5.059, 1.008], [10.278, 10.61, 8.31], [8.423, 4.285, 4.547], [2.35, 3.234, 10.856], [4.595, 1.162, 10.549], [6.424, 6.808, 5.39], [1.851, 8.44, 2.45], [7.009, 2.913, 10.659], [2.68, 7.178, 5.348], [0.121, 9.431, 5.534], [7.282, 8.191, 8.571], [8.167, 6.112, 1.857], [7.894, 9.701, 5.264], [4.464, 8.575, 10.557], [10.395, 1.348, 0.335], [4.761, 9.919, 3.613], [9.531, 6.344, 6.888], [0.114, 1.814, 3.634], [4.281, 6.532, 8.169], [0.304, 5.577, 3.457], [2.264, 6.333, 0.029], [6.542, 4.257, 7.442], [7.441, 1.306, 2.38], [1.055, 7.373, 8.32], [5.468, 1.724, 4.946], [7.057, 0.726, 7.599], [3.056, 3.781, 3.518]], "O": [[9.536, 4.865, 2.7], [2.039, 8.735, 6.503], [2.837, 7.667, 9.341], [7.162, 4.597, 0.855], [7.987, 7.718, 6.285], [8.728, 6.736, 8.738], [0.352, 9.171, 9.293], [3.977, 10.419, 10.208], [4.445, 6.305, 10.549], [3.914, 3.025, 5.117], [5.176, 8.304, 8.657], [2.446, 6.213, 7.206], [8.891, 1.196, 7.938], [5.0, 3.415, 10.889], [9.973, 2.697, 4.943], [9.292, 6.801, 0.369], [6.195, 1.33, 0.795], [8.611, 4.391, 6.665], [4.538, 7.014, 6.063], [4.305, 0.005, 5.275], [8.86, 9.368, 9.294], [6.181, 6.852, 1.595], [10.171, 5.607, 5.068], [2.314, 1.699, 3.471], [0.471, 3.03, 0.2], [2.93, 10.364, 2.455], [3.239, 1.655, 1.044], [5.555, 0.739, 3.179], [7.639, 3.801, 9.036], [0.233, 10.813, 3.993], [2.238, 5.397, 4.426], [11.041, 5.608, 7.976], [3.02, 8.055, 0.872], [0.896, 3.683, 3.164], [6.615, 8.46, 10.664], [6.188, 1.359, 9.32], [10.88, 0.948, 9.562], [6.18, 8.724, 4.507], [0.746, 10.946, 6.922], [4.602, 4.527, 8.032], [1.243, 6.508, 1.892], [7.907, 10.626, 3.28], [0.474, 6.906, 10.288], [9.561, 8.895, 4.272], [6.518, 4.755, 5.457], [4.786, 4.457, 2.862], [6.05, 2.367, 6.842], [6.955, 9.805, 7.373], [2.172, 4.812, 9.661], [7.257, 2.736, 3.767], [3.136, 2.063, 9.399], [0.941, 7.754, 4.221], [2.942, 4.656, 1.148], [6.374, 6.338, 7.644], [9.579, 10.468, 0.565], [7.075, 0.5, 5.556], [7.657, 6.15, 3.843], [8.172, 8.408, 1.875], [8.584, 2.201, 0.546], [0.848, 0.734, 1.629], [0.089, 8.886, 1.601], [5.455, 9.37, 1.643], [3.483, 8.279, 3.806], [9.633, 1.233, 2.532], [9.492, 10.202, 6.42], [10.742, 7.943, 6.901]], "Pb": [[9.912, 5.082, 10.024], [2.673, 3.651, 7.513], [2.995, 10.643, 7.334], [10.281, 2.854, 7.245]], "Si": [[6.686, 8.401, 1.254], [2.389, 0.784, 2.124]]}}, "run_times": ["melt and quench on the learned potential PET-MAD-S 1.6 (with VASP's single points, to correct its pressure), 6 runs (100 to 101 atoms): 3,906 to 8,956 s each on 4 vCPUs (AMD EPYC, Intel Xeon).", "r²SCAN+rVV10 relaxation in VASP, 6 runs (100 to 101 atoms): 394 to 1,615 s each on 16 vCPUs (AMD EPYC, Intel Xeon).", "r²SCAN response to a field in VASP, 4 runs (100 to 101 atoms): 1,099 to 2,456 s each on 16 vCPUs (AMD EPYC, Intel Xeon).", "r²SCAN+rVV10 force constants in VASP, 4 runs (100 to 101 atoms): 523 to 1,392 s each on 16 vCPUs (AMD EPYC, Intel Xeon).", "r²SCAN+rVV10 elastic constants in VASP, 6 runs (100 to 101 atoms): 1,023 to 1,845 s each on 16 vCPUs (AMD EPYC).", "HSE06 levels in VASP, 4 runs (100 to 101 atoms): 313 to 483 s each on 16 vCPUs (AMD EPYC, Intel Xeon).", "r²SCAN optical spectrum in VASP, 4 runs (100 to 101 atoms): 576 to 1,208 s each on 16 vCPUs (AMD EPYC, Intel Xeon)."]}